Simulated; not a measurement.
{"formula": "ZnO", "space_group": "F-43m", "property": "point defect", "of": {"defect": "Cu on Zn's site"}, "method": {"name": "HSE06 supercell at one k-point, with the atoms held where r²SCAN left them after a search in PBEsol, and corrected for its size", "program": "VASP 6.6.1, with our DFT code for the band gap and the permittivities, and pydefect 0.10.1 for the correction", "known_error": "Only two deep acceptors' levels were checked, which were 0.06 and 0.13 eV deeper than measured."}, "notes": ["Where Cu has a partly filled d or f shell, its levels are less sure, since its structures and spins are r²SCAN's, and a hybrid too can misplace such a shell.", "Each charge's spin was chosen in PBEsol, at a k-point that splits degenerate levels, so a higher one may be the true one. Only the nearest neighbours are listed, so longer bonds may be left out.", "The remaining notes are on the crystal's structure and ground state.", "A real form can lie above another if it is made at high pressure or temperature. DFT can also misrank two forms, as r²SCAN puts rutile above anatase, and hcp Co above bcc.", "The gap of an oxide of Zn, Cd, In or tetravalent Sn in r²SCAN is often half the real one."], "caution": "Some of these results are doubtful; see the notes after them.", "structure": {"cell": {"a": 4.553}, "sites": [["Zn", "4a", 0, 0, 0], ["O", "4c", 0.25, 0.25, 0.25]], "relaxed_in": "r²SCAN", "starting_structure": "a calculated one from the Materials Project"}, "values": {"host_band_gap_eV": 2.4, "stable_charges": [1, 0], "transition_levels": [{"charges": "+1/0", "above_valence_band_eV": 0.19, "below_conduction_band_eV": 2.21}]}, "ground_state": {"method": "r²SCAN", "program": "our DFT code", "energy_above_hull_meV_per_atom": 9, "magnetic_order": "none"}, "notes_on_the_results": {"notes": ["Charges from +1 to −3 were calculated, in a supercell of 54 atoms whose images lie 9.7 Å apart. There, at one mean-value k-point, away from Γ, VASP relaxed 15 defect structures with PBEsol, and then, with r²SCAN, the best at each charge that the defect held. A relaxation stops, often at its first step in the second functional, once it is predicted to gain under 4 meV more in the first or 8 meV in the second, and that gain is counted. One that runs out of steps may have up to 50 meV left. The size correction (after Kumagai and Oba) uses a static permittivity of 9.3.", "VASP then ran HSE06 on three of the defect's structures and on the perfect cell, with the atoms held. Those are the states that were stable in r²SCAN or might become so, and the hybrid hasn't tested any other charge. The valence-band top is the perfect cell's highest level, moved by r²SCAN's step from its k-point to the true top, and the gap of 2.4 eV is HSE06's by our DFT code.", "As the Fermi level rises through the gap, the defect's charge goes from +1 to 0. (+1/0) lies 0.19 eV above the valence-band top and 2.21 eV below the conduction-band bottom. No negative state was found to be stable in the gap (though the crossing (0/−1) lies only 0.37 eV inside the conduction band).", "Counting from the valence-band top, the study from r²SCAN's energies, in the same gap, has (+1/0) at 1.00 eV.", "At a charge of 0, with one unpaired electron and 79% of the atoms' spin on one Cu, it has 4 O at 1.95 to 2.00 Å, where Zn had 4 O at 1.97 Å. At a charge of +1, with two unpaired electrons and 47% of the atoms' spin on one Cu, it has 4 O at 1.94 Å, where Zn had 4 O at 1.97 Å.", "HSE06 often makes so wide a gap too narrow, by a few tenths of an eV or, in the widest, by over 2 eV, so levels may lie further from one edge or both than is given, and one just inside the true gap may be missed.", "The remaining notes are on the crystal's structure and ground state.", "The crystal lies 9 meV per atom above another structure of this formula, a measured one (COD 2300450) in space group P6_3mc."]}, "run_times": {"this_property": ["Our DFT code, r²SCAN single point (2 atoms, 7×7×7 k-mesh): 4 s on 4 vCPUs (AMD EPYC).", "Our DFT code, HSE06 single point (2 atoms, 9×9×9 k-mesh): 6 s on 16 vCPUs (AMD EPYC).", "Our DFT code, r²SCAN single point with band energies (2 atoms, 9×9×9 k-mesh, bands at 4 k-points): 6 s on 4 vCPUs (Intel Xeon).", "Our DFT code, r²SCAN DFPT Γ-point phonons, permittivity and Born charges with their ground state (2 atoms, 10×10×10 k-mesh, further k-points of its own for the field's response): 13 s on 4 vCPUs (AMD EPYC).", "pydefect, finite-size charge corrections, 17 runs: 1 to 3 s each on 4 vCPUs (AMD EPYC), summing to 36 s.", "Its runs, timed or not, include those on the perfect crystal, and the semilocal search for the defect's structures."]}}